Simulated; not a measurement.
{"formula": "SrPdAuZn", "space_group": "R3m", "property": "relaxed structure and formation energy", "method": {"name": "r²SCAN", "program": "dft", "known_error": "On alloys and other crystals with few anions or none in our tests, it missed measured formation enthalpies by 0.05 eV per atom and volumes by 1.5% on average. Its competing phases and elements may have used any of our builds. Put on one zero, their energies agreed within 0.13 meV per atom in nine of ten, but about one magnetic run in fifty ended in another state."}, "notes": ["A learned potential took the relaxation's first steps, and DFT finished it. No distortion of lower symmetry was looked for, except any that an order of spins or orbitals brings, so the crystal may be unstable against one.", "The values with spin–orbit coupling rest on a further run, with no atom moved. All the others leave it out.", "The hull is built from a list of measured and predicted phases of these elements, in the same method. Most of those were relaxed by a learned potential and then loosely by DFT, which in a few left the potential's cell as it was.", "In our tests the cohesive energies of 22 transition metals missed by 0.4 eV per atom on average, and a compound carries its elements' errors in proportion.", "The states at the Fermi level are averaged over about 0.1 eV.", "Our list of phases has no other structure of this formula, so none was compared."], "structure": {"cell": {"a": 4.45, "c": 15.83}, "sites": [["Sr", "3a", 0, 0, 0], ["Pd", "3a", 0, 0, 0.1996], ["Au", "3a", 0, 0, 0.7974], ["Zn", "3a", 0, 0, 0.5087]], "relaxed_in": "r²SCAN", "before_relaxation": {"source": "a calculated one from the Alexandria database", "space_group": "R3m", "cell": {"a": 4.502, "c": 15.839}, "sites": [["Sr", "3a", 0, 0, 0], ["Pd", "3a", 0, 0, 0.2011], ["Au", "3a", 0, 0, 0.7958], ["Zn", "3a", 0, 0, 0.5103]]}}, "values": {"formation_energy_eV_per_atom": -0.626, "energy_above_hull_meV_per_atom": 83, "cohesive_energy_eV_per_atom": 3.32, "band_gap_eV": 0.0, "states_at_fermi_level_per_eV_per_atom": 0.32, "unenhanced_sommerfeld_coefficient_mJ_per_K2_per_mol_of_atoms": 0.75, "density_g_per_cm3": 8.38, "volume_Å3_per_atom": 22.62, "magnetic_order": "none", "formation_energy_with_spin_orbit_eV_per_atom": -0.628, "band_gap_with_spin_orbit_eV": 0.0, "states_at_fermi_level_with_spin_orbit_per_eV_per_atom": 0.32, "dimensions_of_bonding": 3, "is_polar": true, "nearest_neighbours_Å": {"Pd–Zn": 2.6, "Au–Zn": 2.66, "Sr–Pd": 3.16}, "neighbours": {"Sr": "4 Pd (1 at 3.16 and 3 at 3.33 Å), 4 Au (1 at 3.21 and 3 at 3.30 Å) and 6 Zn (3 at 3.59 and 3 at 3.78 Å)", "Pd": "3 Zn at 2.60 Å, 3 Au at 2.79 Å and 4 Sr (1 at 3.16 and 3 at 3.33 Å)", "Au": "3 Zn at 2.66 Å, 3 Pd at 2.79 Å and 4 Sr (1 at 3.21 and 3 at 3.30 Å)", "Zn": "3 Pd at 2.60 Å, 3 Au at 2.66 Å and 6 Sr (3 at 3.59 and 3 at 3.78 Å) [distorted icosahedron]"}, "lowest_mixture_of_other_formulas": [{"formula": "SrAu", "space_group": "P2_1/m", "share_of_atoms": 0.5, "formation_energy_eV_per_atom": -0.822, "structure_is_from": "the Materials Project"}, {"formula": "PdZn", "space_group": "P4/mmm", "share_of_atoms": 0.5, "formation_energy_eV_per_atom": -0.596, "structure_is_from": "the Materials Project"}], "energy_above_that_mixture_meV_per_atom": 83}, "notes_on_the_results": {"notes": ["The formation energy is relative to fcc Sr (ferromagnetic in r²SCAN, unlike the real metal; the moments lower that metal by about 8 meV per Sr atom), fcc Pd (ferromagnetic in r²SCAN, unlike the real metal; the moments lower that metal by about 10 meV per Pd atom), fcc Au and hcp Zn.", "No lower state came from starting with parallel spins."]}, "run_times": {"relaxation_and_ground_state": ["The learned potential PET-MAD, first guess at the structure, which DFT may not use (4 atoms): 13 s on 4 vCPUs (AMD EPYC).", "r²SCAN single point, 4 runs (4 atoms): from 7 s (432 k-points, light settings) to 17 s (432 k-points, spin-polarised, light settings) on 4 vCPUs (Intel Xeon), summing to 49 s.", "r²SCAN relaxation (4 atoms, 500 k-points, 5 steps): 18 s on 4 vCPUs (Intel Xeon).", "r²SCAN relaxation (4 atoms, 2,560 k-points, 5 steps): 9 s on 16 vCPUs (AMD EPYC).", "r²SCAN single point with band energies (4 atoms, 675 k-points, bands at 264 k-points): 29 s on 4 vCPUs (Intel Xeon).", "r²SCAN single point with density of states (4 atoms, 2,000 k-points): 50 s on 4 vCPUs (Intel Xeon).", "r²SCAN+SOC single point with density of states (4 atoms, 2,000 k-points): 24 s on 16 vCPUs (AMD EPYC).", "Together these used 19 vCPU-minutes."]}}